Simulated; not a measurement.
{"material": "amorphous Si₆₁Al₂₄Ca₁₅ oxynitride with 16% N", "nominal_atomic_percent": {"Al": 9.22, "Ca": 5.77, "N": 9.85, "O": 51.72, "Si": 23.44}, "how_its_cells_were_made": "The learned potential PET-MAD-S 1.6 cooled 6 melts of about 101 atoms (starting temperature 4000 to 4400 K) at 89 to 97 K/ps, with its pressure corrected to DFT's, to 45% of their starting temperature, and then to 300 K in a few ps. VASP, in r²SCAN+rVV10 without spin, then relaxed each glass's atoms and volume at 0 K. Springs kept the hot anions from pairing. So fast a quench leaves more disorder than a real glass has, and the composition may really crystallise or unmix.", "cell": "Number 4 of 6. One cell's values scatter about the glass's.", "atoms_in_the_cell": {"Al": 10, "Ca": 5, "N": 10, "O": 53, "Si": 24}, "structure": {"method": "A learned potential's quench, last relaxed in r²SCAN+rVV10 by our DFT code.", "cubic_cell_side_angstrom": 11.123, "positions_angstrom": {"Al": [[2.54, 0.28, 2.08], [9.26, 0.47, 2.26], [10.94, 9.99, 0.68], [5.75, 3.72, 2.95], [0.94, 3.46, 5.97], [7.52, 4.55, 4.7], [9.22, 8.27, 1.67], [7.94, 10.08, 10.84], [0.78, 2.55, 8.23], [3.16, 5.94, 5.95]], "Ca": [[3.06, 9.01, 5.7], [9.34, 5.56, 7.62], [4.31, 3.33, 5.71], [1.56, 0.71, 4.93], [8.44, 1.42, 7.91]], "N": [[3.99, 0.69, 1.04], [8.63, 1.84, 3.3], [0.77, 10.75, 10.44], [2.31, 8.77, 9.0], [9.05, 10.08, 1.27], [6.41, 3.03, 4.58], [1.88, 2.06, 6.79], [9.14, 6.18, 9.91], [6.61, 6.37, 8.54], [3.7, 9.68, 10.74]], "O": [[10.56, 1.13, 1.33], [0.9, 3.14, 0.44], [6.96, 5.06, 3.01], [7.38, 5.54, 6.1], [3.49, 3.22, 0.5], [4.27, 4.48, 3.53], [4.99, 6.58, 2.16], [7.97, 0.75, 5.54], [2.77, 0.44, 8.87], [2.5, 6.94, 7.17], [5.34, 1.98, 10.2], [11.01, 3.84, 7.37], [5.19, 9.47, 4.65], [9.97, 10.67, 3.84], [6.05, 7.9, 6.43], [10.38, 9.57, 8.68], [7.83, 9.37, 4.81], [9.19, 4.17, 4.69], [5.18, 9.67, 2.03], [10.7, 3.45, 2.59], [5.79, 2.73, 1.58], [2.02, 3.05, 9.3], [0.18, 6.03, 0.58], [2.31, 7.63, 0.39], [8.97, 0.1, 9.86], [3.41, 0.0, 6.34], [2.25, 4.52, 5.56], [7.8, 7.3, 1.77], [4.81, 5.51, 6.52], [6.91, 2.87, 8.2], [10.41, 8.23, 2.99], [2.37, 5.83, 2.24], [4.25, 6.92, 9.82], [9.79, 10.25, 6.39], [11.05, 2.42, 4.89], [3.42, 10.95, 3.56], [7.66, 8.48, 10.21], [6.16, 0.51, 3.59], [0.45, 6.84, 9.12], [3.45, 6.85, 4.44], [9.12, 7.7, 7.08], [10.4, 8.27, 0.2], [0.54, 8.39, 6.91], [1.15, 9.6, 4.65], [0.96, 10.12, 2.11], [4.45, 2.16, 7.71], [10.73, 1.25, 8.49], [6.34, 10.71, 11.08], [2.36, 5.22, 10.73], [6.49, 6.06, 10.92], [6.58, 7.29, 4.01], [4.89, 4.35, 9.29], [1.62, 1.66, 2.6]], "Si": [[7.22, 1.59, 4.23], [1.78, 6.16, 0.77], [4.99, 10.52, 3.4], [3.13, 1.13, 7.45], [8.87, 10.54, 5.12], [9.85, 2.96, 3.88], [6.21, 6.32, 6.91], [10.56, 6.82, 10.46], [6.59, 6.62, 2.54], [0.41, 2.36, 1.73], [10.14, 8.87, 7.25], [4.69, 2.15, 0.56], [3.28, 8.1, 10.28], [5.45, 5.83, 9.67], [1.41, 7.68, 8.1], [7.63, 6.89, 9.94], [0.15, 9.49, 3.45], [3.75, 5.97, 3.09], [4.9, 10.44, 0.57], [10.55, 11.03, 9.38], [2.33, 10.31, 9.78], [5.46, 2.86, 8.86], [2.22, 3.62, 10.75], [6.46, 8.51, 5.0]]}}, "density": {"method": "The volume that VASP's r²SCAN+rVV10 gave after the learned potential's quench.", "known_error": "It was 4% from the measured density (root mean square) in 45 oxide glasses and dense films.", "g_per_cm3": 2.57}, "thermal_conductivity": {"method": "Calculated by the harmonic theory of Allen and Feldman, in r²SCAN+rVV10 without spin, by our plane-wave PAW DFT code. That relaxed the cell's atoms again at its volume, to 0.003 eV/Å, and found its force constants by perturbation theory, at 500 eV and Γ. They were interpolated to 4×4×4 wavevectors, with the long-ranged forces of the Born charges. A mode's diffusivity sums its couplings to the others by the heat flux, and we gave that sum's delta function a Gaussian's standard deviation of 1.5 meV, which is four spacings of the lower half of the modes. The modes have Bose–Einstein statistics, and the structure is frozen at every temperature. Anharmonicity, the long free paths of sound waves, any electrons' heat and a film's interfaces are left out.", "known_error": "It usually reads low, and it failed its check on films. For about 55 bulk oxide glasses at room temperature, it gave a median 0.8 of the measured value, and 0.65 to 1.1 for eight in ten. About a quarter of those were measured as diffusivities, which we multiplied by our own heat capacities. For 19 oxide and nitride films the median was 0.8 too, but that range was 0.5 to 1.6, and it predicted the changes between one laboratory's films no better than assuming none. In–Zn and In–Ga–Zn oxides read 0.45 to 0.75, and no oxide of Hf or Zr could be checked. Other temperatures are nearly unchecked, and the cold values can be much lower still, as Si₃N₄'s was at 100 K.", "at_300_k_w_per_m_k": 0.92, "along_x_y_and_z_at_300_k_w_per_m_k": [0.985, 0.911, 0.863], "by_temperature_w_per_m_k": {"100 K": 0.429, "150 K": 0.616, "200 K": 0.75, "250 K": 0.847, "300 K": 0.92, "400 K": 1.02, "500 K": 1.08, "600 K": 1.12}}, "dielectric_response": {"method": "Perturbation theory in r²SCAN+rVV10 by our DFT code, on a shifted 2×2×2 mesh, with the ions' part from the harmonic modes at Γ. One soft mode can dominate that part in a cell.", "known_error": "These weren't themselves checked against measurements. In 356 oxide cells both constants were a median 2% above those of a method in VASP, whose static constant erred by about 25% against measured oxides. That one was 1.6 to 1.8 times too high for five of nine films with much La or Zr, and only 0.4 to 0.6 of the four highest measured constants, those of Nb₂O₅, SrTa₂O₆, LaLuO₃ and a bismuth borate.", "electronic_dielectric_constant": 2.61, "static_dielectric_constant": 6.32, "mean_born_charges_e": {"Al": 2.59, "Ca": 2.35, "N": -2.08, "O": -1.76, "Si": 3.18}}, "run_times": ["r²SCAN+rVV10 relaxation, perturbation theory with a field and Allen–Feldman sums in our DFT code (102 atoms): 509 s on 16 vCPUs (Intel Xeon)."]}